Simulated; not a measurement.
{"formula": "Sr2Ca2Mn3FeO12", "space_group": "Pm", "property": "relaxed structure and formation energy", "method": {"name": "r²SCAN+U (U = 1.7 eV on Mn and 2.5 eV on Fe)", "program": "dft", "known_error": "On oxides and halides with a U in our tests, it missed measured formation enthalpies by 0.03 eV per atom and volumes by 1% on average. Its competing phases and elements may have used any of our builds. Put on one zero, their energies agreed within 0.13 meV per atom in nine of ten, but about one magnetic run in fifty ended in another state."}, "notes": ["The hull is built from a list of measured and predicted phases of these elements, in the same method. Most of those were relaxed by a learned potential and then loosely by DFT, which in a few left the potential's cell as it was.", "The energies of the metals with a U, and of O₂, F₂ and Cl₂, each have a shift that is fitted to measured formation enthalpies.", "The states at the Fermi level are averaged over about 0.1 eV.", "A label such as Sr1 counts that element's sites, in the structure's order.", "The formation energy is relative to fcc Sr (ferromagnetic in r²SCAN, unlike the real metal; the moments lower that metal by about 8 meV per Sr atom), fcc Ca, Mn's fitted energy, Fe's fitted energy and O₂'s fitted energy.", "r²SCAN+U can choose the wrong magnetic order, or give one to a crystal that really has none."], "caution": "Some of these results are doubtful; see the notes after them.", "values": {"formation_energy_eV_per_atom": -2.434, "energy_above_hull_meV_per_atom": 40, "band_gap_eV": 0.0, "states_at_fermi_level_per_eV_per_atom": 0.06, "unenhanced_sommerfeld_coefficient_mJ_per_K2_per_mol_of_atoms": 0.14, "density_g_per_cm3": 5.13, "volume_Å3_per_atom": 10.82, "magnetic_order": "ferrimagnetic", "kind_of_order_is_decided_in_this_method": true, "net_moment_μB_per_formula_unit": 7.0, "dimensions_of_bonding": 3, "is_polar": true, "nearest_neighbours_Å": {"Mn–O": 1.88, "Fe–O": 1.9, "Ca–O": 2.36, "Sr–O": 2.46}, "neighbours": {"Sr1, Sr2 and Sr3": "12 O at 2.46 to 3.03 Å [SrO₁₂ cuboctahedron]", "Sr4": "12 O at 2.55 to 2.93 Å", "Ca1 and Ca2": "12 O at 2.36 to 2.95 Å [distorted CaO₁₂ cuboctahedron]", "Ca3 and Ca4": "10 O at 2.39 to 2.83 Å [2 more O at 3.05 to 3.08 Å]", "Mn1, Mn2 and Mn3": "6 O at 1.88 to 1.93 Å [MnO₆ octahedron]", "Fe": "6 O (3 at 1.90 and 3 at 1.93 Å) [FeO₆ octahedron]", "O1 and O2": "2 Mn at 1.91 Å (163 to 164° apart), 2 Sr at 2.46 to 2.64 Å and 2 Ca at 2.69 to 2.92 Å", "O3 and O7": "2 Mn at 1.90 Å (163 to 166° apart), 2 Ca (1 at 2.38 to 2.48 and 1 at 2.77 to 2.80 Å) and 2 Sr (1 at 2.49 to 2.60 and 1 at 2.93 to 3.03 Å)", "O4": "2 Fe at 1.90 Å (166° apart), 2 Ca at 2.42 and 2.75 Å and 2 Sr at 2.62 and 2.99 Å", "O5 and O6": "2 Mn at 1.91 to 1.92 Å (158 to 159° apart), 1 Ca at 2.39 to 2.41 Å and 2 Sr at 2.62 to 2.73 Å", "O8": "2 Fe at 1.90 Å (168° apart), 2 Sr at 2.51 and 2.89 Å and 2 Ca at 2.52 and 2.76 Å", "O9 and O14": "2 Mn at 1.91 to 1.92 Å (162 to 164° apart), 2 Ca (1 at 2.39 and 1 at 2.71 to 2.95 Å) and 2 Sr at 2.63 to 2.95 Å", "O10": "1 Mn at 1.90 Å, 1 Fe at 1.93 Å (Mn–O–Fe 165°), 2 Ca at 2.41 and 2.70 Å and 2 Sr at 2.68 and 2.93 Å", "O11": "2 Mn at 1.90 and 1.91 Å (161° apart), 2 Ca at 2.36 and 2.61 Å and 1 Sr at 2.70 Å", "O12": "2 Mn at 1.92 and 1.93 Å (167° apart), 3 Sr (1 at 2.46, 1 at 2.70 and 1 at 2.94 Å) and 1 Ca at 2.62 Å", "O13": "1 Mn at 1.89 Å, 1 Fe at 1.93 Å (Mn–O–Fe 163°), 2 Ca at 2.41 and 2.94 Å and 2 Sr at 2.64 and 2.73 Å", "O15": "1 Mn at 1.90 Å, 1 Fe at 1.93 Å (Mn–O–Fe 170°), 3 Sr (1 at 2.57 and 2 at 2.65 Å) and 1 Ca at 2.83 Å", "O16": "1 Mn at 1.88 Å, 1 Fe at 1.90 Å (Mn–O–Fe 169°), 1 Sr at 2.55 Å and 3 Ca (1 at 2.61, 1 at 2.64 and 1 at 2.87 Å)"}, "shortest_distances_of_other_pairs_Å": {"Ca–Mn": 3.19, "Ca–Fe": 3.2, "Sr–Mn": 3.22, "Sr–Fe": 3.24, "Sr–Ca": 3.73, "Mn–Mn": 3.75, "Mn–Fe": 3.76, "Fe–Fe": 3.76, "Ca–Ca": 3.77, "Sr–Sr": 3.77}, "lowest_mixture_of_other_formulas": [{"formula": "Ca2Mn3O8", "space_group": "C2/m", "share_of_atoms": 0.325, "formation_energy_eV_per_atom": -2.432, "structure_is_from": "the Materials Project"}, {"formula": "SrFeO3", "space_group": "Pm-3m", "share_of_atoms": 0.25, "formation_energy_eV_per_atom": -2.236, "structure_is_from": "the Materials Project"}, {"formula": "SrMnO3", "space_group": "C222_1", "share_of_atoms": 0.25, "formation_energy_eV_per_atom": -2.551, "structure_is_from": "the Materials Project"}, {"formula": "Ca2MnO4", "space_group": "I4_1/acd", "share_of_atoms": 0.175, "formation_energy_eV_per_atom": -2.784, "structure_is_from": "the Materials Project"}], "energy_above_that_mixture_meV_per_atom": 40}, "structure": {"cell": {"a": 7.577, "b": 7.536, "c": 7.577, "beta": 90.03}, "sites": [["Sr", "1a", 0.0124, 0, 0.0004], ["Sr", "1a", 0.5101, 0, 0.0007], ["Sr", "1b", 0, 0.5, 0], ["Sr", "1b", 0.4917, 0.5, 0.5003], ["Ca", "1a", 0.0055, 0, 0.5004], ["Ca", "1a", 0.5027, 0, 0.5001], ["Ca", "1b", -0.0161, 0.5, 0.4996], ["Ca", "1b", 0.5023, 0.5, 0.0003], ["Mn", "2c", 0.2516, 0.2505, 0.2528], ["Mn", "2c", 0.2514, 0.2505, 0.7477], ["Mn", "2c", 0.7506, 0.2497, 0.2521], ["Fe", "2c", 0.7505, 0.2497, 0.7483], ["O", "1a", 0.2769, 0, 0.2264], ["O", "1a", 0.2748, 0, 0.7744], ["O", "1a", 0.7194, 0, 0.2726], ["O", "1a", 0.7246, 0, 0.7302], ["O", "1b", 0.2179, 0.5, 0.2873], ["O", "1b", 0.2192, 0.5, 0.7135], ["O", "1b", 0.7802, 0.5, 0.2436], ["O", "1b", 0.774, 0.5, 0.7574], ["O", "2c", 0.0012, 0.2218, 0.2742], ["O", "2c", 0.0027, 0.2252, 0.7267], ["O", "2c", 0.2757, 0.2153, 0.4999], ["O", "2c", 0.2374, 0.277, 0.0009], ["O", "2c", 0.4987, 0.2786, 0.7711], ["O", "2c", 0.5005, 0.2812, 0.2295], ["O", "2c", 0.7684, 0.2364, 0.0018], ["O", "2c", 0.732, 0.2639, 0.4993]], "relaxed_in": "r²SCAN+U (U = 1.7 eV on Mn and 2.5 eV on Fe)", "before_relaxation": {"source": "a calculated one from the Materials Project", "space_group": "Pm", "cell": {"a": 7.736, "b": 7.685, "c": 7.738, "beta": 90.01}, "sites": [["Sr", "1a", 0, 0, 0], ["Sr", "1a", 0.4994, 0, 0], ["Sr", "1b", 0.0001, 0.5, 0], ["Sr", "1b", 0.4994, 0.5, 0.4993], ["Ca", "1a", 0.0003, 0, 0.4992], ["Ca", "1a", 0.4991, 0, 0.4992], ["Ca", "1b", 0.0002, 0.5, 0.4992], ["Ca", "1b", 0.4992, 0.5, 0.0002], ["Mn", "2c", 0.2497, 0.25, 0.2507], ["Mn", "2c", 0.2497, 0.25, 0.7485], ["Mn", "2c", 0.7497, 0.25, 0.2506], ["Fe", "2c", 0.7497, 0.25, 0.7484], ["O", "1a", 0.2497, 0, 0.2549], ["O", "1a", 0.2497, 0, 0.7446], ["O", "1a", 0.7497, 0, 0.2546], ["O", "1a", 0.7497, 0, 0.7452], ["O", "1b", 0.2497, 0.5, 0.25], ["O", "1b", 0.2497, 0.5, 0.7493], ["O", "1b", 0.7497, 0.5, 0.2503], ["O", "1b", 0.7497, 0.5, 0.7489], ["O", "2c", 0.0003, 0.25, 0.2549], ["O", "2c", 0.0034, 0.25, 0.7449], ["O", "2c", 0.2473, 0.2476, 0.499], ["O", "2c", 0.2521, 0.2524, 0.0003], ["O", "2c", 0.4959, 0.25, 0.7489], ["O", "2c", 0.4991, 0.25, 0.2501], ["O", "2c", 0.7476, 0.252, 0.0035], ["O", "2c", 0.7517, 0.2481, 0.4959]]}}, "notes_on_the_results": {"notes": ["DFT reaches this structure both by itself and after a learned potential has taken the relaxation's first steps. No distortion of lower symmetry was looked for, except any that an order of spins or orbitals brings, so the crystal may be unstable against one.", "Through its 12 O, each Sr shares faces with 0 to 4 Sr, 2 to 5 Ca, 6 Mn and 2 Fe, an edge with 0 to 1 Ca, and corners with 0 to 8 Sr and 4 to 12 Ca. Through its 10 to 12 O, each Ca shares faces with 2 to 5 Sr, 0 to 4 Ca, 2 to 6 Mn and 2 Fe, edges with 0 to 1 Sr and 0 to 4 Mn, and corners with 4 to 12 Sr and 0 to 6 Ca. Through its 6 O, Mn1 shares faces with 4 Sr and 2 Ca, edges with 2 Ca, and corners with 6 Mn (Mn–O–Mn 158 to 167°). Through its 6 O, Mn2 shares faces with 4 Sr and 2 Ca, edges with 2 Ca, and corners with 4 Mn (Mn–O–Mn 159 to 167°) and 2 Fe. Through its 6 O, Mn3 shares faces with 4 Sr and 4 Ca, and corners with 4 Mn (Mn–O–Mn 162 to 166°) and 2 Fe. Through its 6 O, Fe shares faces with 4 Sr and 4 Ca, and corners with 4 Mn and 2 Fe (Fe–O–Fe 166 to 168°).", "No other structure of this formula was found to lie lower.", "Occupations of the d shells' natural orbitals, out of 1 for each spin, with U = 2.5 eV on Fe and 1.7 eV on Mn: Mn1, majority 0.99 × 3, 0.48, 0.46 and minority 0.31 × 2, 0.16, 0.15 × 2; Mn2, majority 0.99 × 3, 0.53, 0.47 and minority 0.30, 0.29, 0.15, 0.14 × 2; Mn3, majority 0.99 × 3, 0.53, 0.47 and minority 0.30, 0.29, 0.15 × 2, 0.14; Fe, majority 1.00 × 3, 0.89, 0.84 and minority 0.30 × 2, 0.17 × 2, 0.16.", "The electrons with a U may settle in several states, and this is the lowest that a search found in this cell.", "The crystal comes out as a metal with its U, which suits insulators: a U favours moments, and an order of charges or orbitals that would open a gap can be missed."]}, "run_times": {"relaxation_and_ground_state": ["The learned potential PET-OMat, first guess at the structure, which DFT may not use (40 atoms): 21 s on 4 vCPUs (AMD EPYC).", "r²SCAN+U single point, 85 runs: from 14 s (40 atoms, 16 k-points, spin-polarised, light settings) to 4.7 min (40 atoms, 200 k-points, spin-polarised) on 16 vCPUs, summing to 97 min.", "r²SCAN+U search for the lowest filling of the orbitals, 3 runs (40 atoms, 8 k-points, spin-polarised, light settings): 60 s to 8.3 min each on 4 vCPUs (Intel Xeon), summing to 12 min.", "r²SCAN+U relaxation, 5 runs (spin-polarised): from 73 s (40 atoms, 36 k-points, 6 steps) to 2.7 min (40 atoms, 96 k-points, 5 steps) on 16 vCPUs, summing to 10 min.", "r²SCAN+U single point with band energies, 2 runs (40 atoms, 200 k-points, spin-polarised): 1.8 min (bands at 10 k-points) and 5.7 min (bands at 134 k-points) on 16 vCPUs.", "Together these used 32 vCPU-hours."]}}